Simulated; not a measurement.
{"formula": "Ac2IrHg", "space_group": "R-3m", "property": "plasma frequency and Fermi velocity", "method": {"name": "r²SCAN", "program": "The DFT code and BoltzTraP2 26.3.1", "known_error": "In our tests on 28 metals, its plasma frequencies missed the measured ones by 13% in the median and were mostly too high, most of all in the magnets Fe and FeSn, at 1.7 and 2.6 times the measured."}, "notes": ["BoltzTraP2 interpolated the bands from 169 irreducible k-points. The sums over the Fermi surface are at 300 K, without spin–orbit coupling. The plasma frequency is Drude's, unscreened. All electrons are taken to have one mean free path λ, which isn't calculated. Correlations that make electrons heavier are left out."], "values": {"plasma_frequency_eV": 3.64, "rms_fermi_velocity_1e5_m_per_s": 4.56, "resistivity_times_mean_free_path_1e-16_ohm_m2": 18.2, "lowest_plasma_frequency_eV": 3.6, "highest_plasma_frequency_eV": 3.71, "resistivity_times_mean_free_path_along_best_axis_1e-16_ohm_m2": 17.5, "resistivity_times_mean_free_path_along_worst_axis_1e-16_ohm_m2": 18.6}, "structure": {"cell": {"a": 4.355, "c": 24.234}, "sites": [["Ac", "6c", 0, 0, 0.2666], ["Ir", "3a", 0, 0, 0], ["Hg", "3b", 0, 0, 0.5]], "relaxed_in": "r²SCAN", "starting_structure": "a calculated one from the Alexandria database"}, "ground_state": {"method": "r²SCAN", "program": "dft", "energy_above_hull_meV_per_atom": 0, "magnetic_order": "none"}, "notes_on_the_results": {"notes": ["The plasma frequency is 3.60 eV in the ab plane and 3.71 along c, with a root mean square of 3.64. On their own k-mesh, these sums have 0.81 states per eV and atom at the Fermi level.", "The resistivity times λ is 18.6 × 10⁻¹⁶ Ω m² in the ab plane and 17.5 along c, with a harmonic mean of 18.2."]}, "run_times": {"this_property": ["r²SCAN single point with band energies, 3 runs (4 atoms, 392 k-points): from 27 s (bands at 66 k-points) to 43 s (bands at 320 k-points) on 4 vCPUs (Intel Xeon), summing to 1.7 min.", "BoltzTraP2, band interpolation and Boltzmann transport, 2 runs (4 atoms, 3 bands): 3 s (66 irreducible k-points) and 4 s (169 irreducible k-points) on 4 vCPUs (Intel Xeon).", "Together these used 7.4 vCPU-minutes."]}}